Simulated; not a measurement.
{"step": "Si2H6* + Cl* → SiH3SiH2* + HCl*", "covered_by": "Cl*, 10 in the cell, or 9.0 a nm²", "face": "CoSi₂(111)", "about": "Part of a network of reactions for the thermal atomic layer deposition of CoSi2 on itself. The slab was cut from the crystal at rev-vdW-DF2's lattice (a = 5.349 Å), and is 10.7 Å thick, with its lowest 50% of atoms held and Si outermost. In rev-vdW-DF2 it had the lowest surface energy of 18 endings of 9 low-index faces that aren't polar, each in its smallest cell, at chemical potentials midway between those of the film's equilibria with its two neighbouring solids. In rev-vdW-DF2's tests of this slab with Cl, CO and an adatom, a finer k-mesh than the energies' moved an energy of adsorption by up to 0.02 eV (1.6%), a wider cell (where the site was the same) by 0.01 eV (1.2%), and more held layers by 0.09 eV (7.5%), where the percentages are of those energies' mean size.", "method": "Plane-wave PAW DFT in our DFT code. rev-vdW-DF2 made the structures and vibrations, from starts that learned potentials proposed, and r²SCAN+rVV10, optB88-vdW and RPBE are single points on those structures. optB88-vdW is close kin to rev-vdW-DF2, so their agreement shows little. RPBE has no dispersion, so it binds large fragments too weakly, to the slab and to each other. A star marks what is adsorbed. Energies are electronic, with no zero-point energy unless they say so. PET-MAD ran with D3 dispersion. The slab is Co36Si72, with its lowest 54 atoms held, in a cell of 1.12 nm² by 30 Å, with a dipole correction. Its k-mesh is 2×2 shifted for structures and 3×3 shifted for energies, which are extrapolated from a Gaussian smearing of 0.2 eV. Each energy had a search for lower electronic states. rev-vdW-DF2's also tested for a magnet, and the other methods have spin only where it found one. In a bond or a structure the slab's atoms are marked (s) and the layer's (l), and z is from the slab's highest atom under the layer alone. Atoms count as bonded within 1.22 times the sum of their covalent radii plus 0.1 Å, and hollows of different stacking aren't told apart. Wavenumbers are with the slab held still, so by the reduced mass the stretch of a bond to one of its atoms is too low, by up to about half where that atom is much the lighter. The layer is held still too, so the stretch of a heavy atom's bond to one of its light atoms can be several times too low. The layer's copies are spectators, and whatever the equation names is added to them. Every structure has that same count, which stay whole on the slab but are arranged anew, and its energy is taken against the layer alone, as its own search arranged it, which needn't be the lowest way. What is added can squeeze the spectators into the rest of a small cell, which can cost more than on a wide face at this coverage. Only a metal atom that is added, bare or in a complex, may bond to spectators, and not if one of its ligands is their like. Any other bond to one counts as another species, and so as another step. Whether such a layer would form, or last at a process's temperature, isn't tested here. Each reactant and product is at its lowest found, in a cell of its own with the whole layer. But Si2H6* was sought by landing the free molecule, so a lower form may lie behind a barrier. A path may pass through such a form, and the values still count from the given one.", "the_layer_alone_in_rev-vdW-DF2": {"copies_by_their_bonds": {"Cl to 1 Si": 9, "Cl to 1 Co and 1 Si": 1}, "it_rebuilds_the_face": "It moves atoms of the slab by up to about 1.5 Å."}, "search": "The learned potential PET-MAD began 36 scans and 80 guesses with the bonds half made, tried tops in 176 further arrangements of the spectators, and refined the lowest. DFT tried 1 of its lowest paths, and a lower one may exist. Moves between sites, of the spectators too, are taken to be faster than the step.", "known_errors": ["Against 15 barriers of small molecules on Ru, Rh, Ir and NiAl, derived from measurements (three are those of functionals that match molecular beams, one of them RPBE), the mean absolute error was 0.41 eV (46% of the mean size) in rev-vdW-DF2, 0.50 (55%) in r²SCAN+rVV10, 0.35 (39%) in optB88-vdW and 0.16 (18%) in RPBE. On average rev-vdW-DF2 put the 7 from the gas 0.56 eV (77%) too low, the 5 splittings on the surface 0.29 eV (31%) too low and the 3 recombinations 0.28 eV (22%) too high. In rev-vdW-DF2, 29 differences between them of over 0.2 eV (0.87 on average) were 58% off, and 86% had the right sign. So rev-vdW-DF2 missed our pass mark (0.2 eV and 25%, with differences under 50% off and 85% right in sign). RPBE met it. Trends between faces are barely tested. No measured case had a halogen, a precursor or a large ligand, or was on Mo or a silicide.", "That check is of clean faces. Among spectators only two values were checked, water's binding among O on Ru and CO's barrier to burning among O on Rh (with 0.44 of a layer, against the measured 0.5), and the mean absolute error was 0.18 eV (20% of the mean size) in rev-vdW-DF2, 0.33 (37%) in r²SCAN+rVV10, 0.18 (21%) in optB88-vdW and 0.27 (30%) in RPBE. These are too few for a pass.", "A lower arrangement may exist. A fragment that is no step's reactant has seldom had such a start.", "Of 161 random states and tops on covered faces, a search twice as long from another seed found one lower by over 0.1 eV for 29 (18%), by 1.12 eV at most, and only a higher one for 25. It found one for 1 of the 2 that had none.", "In 14 random cases with no spin in the narrower cells, VASP's r²SCAN+rVV10 gave the saddles' heights over their two ends within 0.008 eV of this program's on average (1.0% of their mean size), and 0.04 eV at worst."], "outcome": "The top is a saddle that was converged on DFT's forces, with a negative curvature along its mode. DFT relaxations from its two sides gave the structures before and after it. Those could stop at 0.05 eV/Å, so either may be a shelf and no true minimum.", "top_above_the_reactants_eV": {"covered": {"rev-vdW-DF2": 2.33, "r²SCAN+rVV10": 2.22, "optB88-vdW": 2.74, "RPBE": 3.54, "range": "1.32 eV, 49% of their mean size (0.52 eV without RPBE)"}, "clean": {"r²SCAN+rVV10": 0.76, "optB88-vdW": 1.01, "RPBE": 0.98}}, "top_above_the_products_eV": {"covered": {"rev-vdW-DF2": 1.58, "r²SCAN+rVV10": 2.08, "optB88-vdW": 1.46, "RPBE": 1.85, "range": "0.62 eV, 36% of their mean size (0.62 eV without RPBE)"}, "clean": {"r²SCAN+rVV10": 1.39, "optB88-vdW": 1.05, "RPBE": 1.28}}, "reaction_energy_eV": {"clean": {"rev-vdW-DF2": -0.36, "r²SCAN+rVV10": -0.63, "optB88-vdW": -0.05, "RPBE": -0.3}}, "rise_of_the_top_from_the_clean_face_eV": {"r²SCAN+rVV10": 2.76, "optB88-vdW": 2.32, "RPBE": 3.53, "signs": "agree"}, "rates": {"about": "By transition-state theory, at kT/h over the highest in free energy of the top and the two sides, with no tunnelling, diffusion or count of equivalent paths. Where two fragments meet, a constant is per site, and is to be multiplied by both coverages. The adsorbate's atoms vibrate harmonically on a rigid slab, with imaginary modes and those under 50 cm⁻¹ raised to that, which understates the entropy of what is loosely bound. They leave out the layer's own vibrations and the entropy of its arrangements.", "°C": [200, 300, 400]}, "in_rev-vdW-DF2": {"apart": {"Si2H6*": "it lies clear of the slab", "Cl*": "Cl to 1 Si", "HCl*": "it lies clear of the slab", "SiH3SiH2*": "Si to 1 Co and 1 Si"}, "along_the_path": {"before": {"eV_against_the_top_on_the_structures_mesh": -1.35, "parting_Si5–H8_Å": 1.5, "forming_H8–Cl9_Å": 2.94, "bonded": "Cl to 1 Si"}, "top": {"eV_against_the_top_on_the_structures_mesh": 0.0, "parting_Si5–H8_Å": 1.78, "forming_H8–Cl9_Å": 1.64, "bonded": "Si to 1 Si"}, "after": {"eV_against_the_top_on_the_structures_mesh": -0.34, "parting_Si5–H8_Å": 2.23, "forming_H8–Cl9_Å": 1.33, "bonded": "Si to 1 Si"}}, "at_the_top": {"bonds_to_the_slab_Å": {"Si5–Si(s)": [2.82]}, "own_bonds_Å": {"Si1–H2": 1.49, "Si1–H3": 1.5, "Si1–H4": 1.49, "Si1–Si5": 2.36, "Si5–H6": 1.48, "Si5–H7": 1.49, "Si5–H8": 1.78, "H8–Cl9": 1.64}, "bader_charge_e": -0.24, "bader_charges_e": {"Si1": 2.02, "H2": -0.64, "H3": -0.64, "H4": -0.64, "Si5": 1.48, "H6": -0.62, "H7": -0.63, "H8": -0.09, "Cl9": -0.48}, "work_function_eV": {"the_layer_alone": 5.88, "with_it": 5.29}, "wavenumbers_cm-1": "785i 29 70 102 117 139 155 162 201 245 398 412 457 474 660 688 795 828 865 904 911 915 2124 2165 2179 2183 2232", "to_the_nearest_spectators_Å": ["H6–Cl(l) 2.50", "H7–Cl(l) 2.80", "Cl9–Cl(l) 3.17"]}}, "notes": ["The two faces' tops are bound in unlike ways, so their difference includes a change of path."], "doubts": ["Some of these results are doubtful; see the notes after them."], "notes_on_the_results": {"doubts": ["Si2H6*, with the layer, moves an atom of the slab by about 1.46 Å, so it doesn't simply lie on the face as that was cut.", "Cl*, with the layer, moves an atom of the slab by about 1.8 Å, so it doesn't simply lie on the face as that was cut.", "HCl*, with the layer, moves an atom of the slab by about 1.46 Å, so it doesn't simply lie on the face as that was cut.", "In rev-vdW-DF2 1 of 4 starts of SiH3SiH2* didn't stay as they were. The lowest of those bonded to a spectator, or changed or pushed off one, 1.04 eV above the given state.", "SiH3SiH2* on the clean face is 0.34 eV higher in rev-vdW-DF2 in the lowest pose found with no bond past the usual limit.", "The top, with the layer, moves an atom of the slab by about 1.09 Å, so it doesn't simply lie on the face as that was cut."]}, "run_times": ["a search for a fragment's layers with the learned potential PET-MAD (126 atoms): 2,509 s on 16 vCPUs (AMD EPYC).", "anneals by molecular dynamics, and relaxations with a learned potential, and not DFT (118 atoms): 99 s on one shared H100.", "relaxations with a learned potential, and not DFT (118 atoms): 2 s on one shared H100.", "rev-vdW-DF2 relaxation of a slab in our DFT code, 5 runs (118 atoms): 76 to 229 s each on 16 vCPUs (AMD EPYC, Intel Xeon).", "rev-vdW-DF2 single point on a slab in our DFT code, with a search for lower electronic states, 4 runs (118 to 127 atoms): 38 to 479 s each on 16 vCPUs (AMD EPYC, Intel Xeon).", "a search for a fragment's poses with the learned potential PET-MAD (116 atoms): 354 s on 16 vCPUs (AMD EPYC).", "a search for a step's saddles with the learned potential PET-MAD, 2 runs (117 to 127 atoms): 6,601 to 7,466 s each on 16 vCPUs (AMD EPYC).", "a search for a fragment's poses among spectators with the learned potential PET-MAD (126 atoms): 1,070 s on 16 vCPUs (Intel Xeon).", "rev-vdW-DF2 search for a saddle and its ends in our DFT code, with the learned potential PET-MAD choosing the steps (127 atoms): 535 s on 16 vCPUs (AMD EPYC).", "r²SCAN+rVV10 single point on a slab in our DFT code, with a search for lower electronic states, 2 runs (118 to 127 atoms): 235 to 335 s each on 16 vCPUs (AMD EPYC, Intel Xeon).", "optB88-vdW single point on a slab in our DFT code, with a search for lower electronic states, 2 runs (118 to 127 atoms): 89 to 211 s each on 16 vCPUs (AMD EPYC, Intel Xeon).", "RPBE single point on a slab in our DFT code, with a search for lower electronic states, 2 runs (118 to 127 atoms): 58 to 103 s each on 16 vCPUs (AMD EPYC, Intel Xeon).", "rev-vdW-DF2 force constants of an adsorbate by finite differences in our DFT code, 2 runs (127 atoms): 574 to 1,625 s each on 16 vCPUs (Intel Xeon)."]}